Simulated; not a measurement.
{"formula": "Y6SeS5", "space_group": "C2/m", "property": "band gap", "method": {"name": "HSE06, without phonons or spin–orbit coupling", "program": "dft", "known_error": "In our tests HSE06 closed several narrow gaps, of up to 0.3 eV, and an optical one of 0.75 eV. A zero can also be false where the real crystal has a lower symmetry."}, "notes": ["The calculation keeps the crystal's symmetry, so it could miss a gap that needs orbitals or charges to order, or atoms to pair."], "values": {"band_gap_eV": 0.0}, "structure": {"cell": {"a": 6.819, "b": 11.818, "c": 6.824, "beta": 109.45}, "sites": [["Y", "4i", 0.2537, 0, 0.7367], ["Y", "8j", 0.2405, 0.3288, 0.7339], ["Se", "2a", 0, 0, 0], ["S", "2d", 0, 0.5, 0.5], ["S", "4g", 0, 0.3328, 0], ["S", "4h", 0, 0.1628, 0.5]], "relaxed_in": "r²SCAN", "starting_structure": "a calculated one from the Alexandria database"}, "ground_state": {"method": "r²SCAN", "program": "dft", "energy_above_hull_meV_per_atom": 8, "band_gap_eV": 0.0, "magnetic_order": "none"}, "run_times": {"this_property": ["HSE06 single point with band energies (12 atoms, 4×4×4 k-mesh, bands at 10 k-points): 25 s on 16 vCPUs (AMD EPYC)."]}}